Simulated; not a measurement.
{"formula": "CsLiMoF6", "space_group": "C2", "property": "refractive index and optical absorption", "method": {"name": "r²SCAN+U by independent particles, moved to HSE06's gap, without excitons, local fields, phonons or spin–orbit coupling", "program": "dft", "known_error": "We have no test on magnets, and in our tests on 54 other crystals with direct gaps over 1.2 eV, it missed the refractive index measured below the gap by 3% on average."}, "notes": ["In a magnet one shift for all transitions is crude, and those within an ion's own shell, which colour many such crystals, are missing.", "The onsets share the error of HSE06's gap. In our one test on a magnet of a 4d or 5d metal HSE06's gap was about 2 eV wider than the measured one, and in 44 magnetic insulators of 3d metals it missed by 0.7 eV on average.", "Coordinates of k are in the reciprocal axes of the conventional cell.", "The remaining notes are on the crystal's structure and ground state.", "The gap in r²SCAN+U may be too narrow, but a U on Mo or W can also open a gap in a crystal that is really a metal.", "r²SCAN+U can choose the wrong magnetic order, or give one to a crystal that really has none."], "caution": "Some of these results are doubtful; see the notes after them.", "structure": {"cell": {"a": 5.499, "b": 9.066, "c": 6.538, "beta": 91.71}, "sites": [["Cs", "2a", 0, 0, 0], ["Li", "2b", 0, 0.6843, 0.5], ["Mo", "2b", 0, 0.3403, 0.5], ["F", "4c", 0.1247, 0.5072, 0.6635], ["F", "4c", 0.1864, 0.2078, 0.6767], ["F", "4c", 0.199, 0.8251, 0.6646]], "relaxed_in": "r²SCAN+U (U = 2.7 eV on Mo)", "starting_structure": "a calculated one from the Alexandria database"}, "values": {"refractive_index_at_long_wavelengths": 1.5, "electronic_permittivity": 2.25, "refractive_index_at_589_nm": 1.51, "refractive_index_at_589_nm_by_polarisation": {"at 43° from c": 1.5, "along b": 1.51, "at 45° from a": 1.53}, "birefringence_at_long_wavelengths": 0.03, "birefringence_at_589_nm": 0.032, "abbe_number": null, "onset_of_direct_absorption_at_1_per_μm_eV": 5.44, "onset_above_band_gap_eV": 2.97, "onset_of_direct_absorption_at_10_per_μm_eV": 6.13, "direct_absorption_at_589_nm_per_μm": 0, "efficiency_of_an_ideal_solar_cell_0.5_μm_thick_by_direct_absorption_percent": 1.1}, "ground_state": {"method": "r²SCAN+U", "program": "dft", "energy_above_hull_meV_per_atom": 25, "magnetic_order": "ferromagnetic", "kind_of_order_is_decided_in_this_method": false}, "notes_on_the_results": {"notes": ["Every transition is moved up by 0.32 eV, which makes the least direct gap 2.47 eV, as in HSE06. That is also its band gap.", "The transition across r²SCAN+U's least direct gap, at the zone-boundary point k = (0, 1, 0), is forbidden or nearly so: its Kane energy 2|p|²/m is under 0.01 eV. No transition at that point up to 3.0 eV higher has a mean Kane energy of 1 eV.", "Direct absorption that is under 1 per μm, but can still matter in a thick piece, begins at the least direct gap of 2.47 eV.", "Some polarisation reaches 1 per μm at 2.49 eV, but from 2.54 to 5.42 eV none does, and only at 5.56 eV do they all. The first polarisation lies at 14° from a and the last along b, 90° apart. In between, the strongest absorption falls back to 0.00 per μm, at 2.78 eV.", "Up to 9 eV, the mean ε₂, smoothed by 0.1 eV, has peaks of 0.94 at 6.3 eV, 0.55 at 6.9 eV and 1.3 at 8.1 eV.", "The mean index rises by 0.0024 from 656 to 486 nm, for an Abbe number of 215.1, which doesn't count, since the crystal absorbs at or near those wavelengths.", "Sunlight (AM1.5G) offers 6.6 mA/cm² above the band gap of 2.47 eV, of which a film 500 nm thick on a mirror, with no reflection at its front, absorbs 0.6. With only the radiative loss of a perfect absorber with that gap, a film's efficiency would be 1.1%.", "A weaker band lies below the main absorption, and the onset at 1 per μm may be either's.", "The remaining notes are on the crystal's structure and ground state.", "The magnetic order is undecided, since the lowest states are too close to rank with confidence."]}, "run_times": {"this_property": ["HSE06 single point with band energies, 2 runs (9 atoms, 48 k-points, bands at 6 k-points, spin-polarised): 33 to 37 s each on 16 vCPUs (Intel Xeon).", "PBEsol+U single point, 2 runs (9 atoms, 18 k-points, spin-polarised): 7 s each on 4 vCPUs (Intel Xeon).", "PBEsol+U search for the lowest filling of the orbitals (9 atoms, 18 k-points, spin-polarised, light settings): 17 s on 4 vCPUs (Intel Xeon).", "r²SCAN+U single point with independent-particle optics (9 atoms, 240 k-points, 120-point k-mesh for the optics, 73 bands, k·p interpolation between the k-points, spin-polarised): 53 s on 16 vCPUs (Intel Xeon).", "r²SCAN+U single point with independent-particle optics (9 atoms, 240 k-points, 1 k-point for the optics, 20 empty bands, spin-polarised): 16 s on 16 vCPUs (AMD EPYC).", "Together these used 39 vCPU-minutes."]}}